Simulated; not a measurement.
{"formula": "Rb2LiVCl6", "space_group": "C2/m", "property": "effective masses", "method": {"name": "r²SCAN+U+rVV10 without spin–orbit coupling or phonons, as the bare bands' conductivity masses, averaged over each edge's carriers at 300 K", "program": "The DFT code and BoltzTraP2 26.3.1"}, "notes": ["A carrier's mass is the harmonic mean over directions.", "The distance to the next band is the least at one k-point, among the states within 0.1 eV of the edge.", "The masses are averaged over magnetic domains.", "The moments are held in their order, which a real crystal may have lost at 300 K. Another order, even of nearly the same energy, can halve or double a heavy mass.", "Values are capped at 50 mₑ. A heavier mass is only rough, and the interpolation's noise can make it far too light.", "These masses can depend strongly on the U, and with the same U two codes differed by a quarter in one of our tests. Real carriers in such a crystal may hop as small polarons, which are left out.", "The remaining notes are on the crystal's structure and ground state.", "In our tests on five chlorides and bromides, the gap in r²SCAN with a U was up to 1.5 eV too narrow.", "r²SCAN+U+rVV10 can choose the wrong magnetic order, or give one to a crystal that really has none.", "With a U, an order of the d orbitals can distort a crystal far more than it really does."], "caution": "Some of these results are doubtful; see the notes after them.", "structure": {"cell": {"a": 12.007, "b": 6.915, "c": 5.943, "beta": 91.02}, "sites": [["Rb", "4i", 0.3322, 0, 0.2538], ["Li", "2a", 0, 0, 0], ["V", "2c", 0, 0, 0.5], ["Cl", "4i", 0.1615, 0, 0.7438], ["Cl", "8j", 0.0801, 0.2425, 0.2678]], "relaxed_in": "r²SCAN+U+rVV10 (U = 1 eV on V)", "starting_structure": "a calculated one from the Materials Project"}, "values": {"electron_mass_mₑ": "over 50", "electron_masses_by_direction_mₑ": {"at 4° from the normal to the ab plane": "over 50", "across that direction": "over 50"}, "electron_density_of_states_mass_mₑ": 18, "effective_density_of_conduction_states_at_300_K_per_cm3": 2e+21, "distance_to_the_next_conduction_band_of_its_spin_eV": 1.17, "hole_mass_mₑ": 22, "hole_masses_by_direction_mₑ": {"normal to the bc plane": 12, "along b": 30, "along c": 47}, "hole_density_of_states_mass_mₑ": 13, "effective_density_of_valence_states_at_300_K_per_cm3": 1.1e+21, "distance_to_the_next_valence_band_of_its_spin_eV": 0.0}, "ground_state": {"method": "r²SCAN+U+rVV10", "program": "dft", "energy_above_hull_meV_per_atom": 0, "magnetic_order": "antiferromagnetic"}, "notes_on_the_results": {"notes": ["Electrons: 610 mₑ at 4° from the normal to the ab plane and 140 across that direction, with a harmonic mean of 190. Their density-of-states mass, with all bands and valleys, is 18.3 mₑ. At the edge's own wavevector, the next band of its spin lies 1.17 eV higher. Among the states within 0.1 eV of the edge, that vertical distance is no smaller.", "The gap of these bands, 1.65 eV, is well under HSE06's, 3.10, but HSE06 can overstate the gaps of such compounds, so either may be the nearer.", "The magnetic cell is twice as large as the crystal's primitive cell. That folds the bands, so the next band can be the same one, brought from another wavevector.", "The remaining notes are on the crystal's structure and ground state.", "The crystal's relaxation began in space group P-3m1 with 10 atoms in the primitive cell, and didn't keep that symmetry."], "on_the_method": {"known_error": "We have no test on magnets or on bands as narrow as its electrons' and holes', whose masses depend strongly on the functional and the U, and whose real carriers often hop as small polarons."}}, "run_times": {"this_property": ["r²SCAN+U+rVV10 single point with band energies, 4 runs (20 atoms, 90 k-points, spin-polarised): from 55 s (bands at 62 k-points) to 1.9 min (bands at 119 k-points) on 16 vCPUs (Intel Xeon), summing to 6.1 min.", "BoltzTraP2, band interpolation and Boltzmann transport (20 atoms, 6 bands, 141 irreducible k-points): 3 s on 4 vCPUs (AMD EPYC).", "Together these used 98 vCPU-minutes."]}}